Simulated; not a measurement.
{"formula": "KClO3", "space_group": "P2_1/m", "property": "relaxed structure and ground state", "method": {"name": "r²SCAN+rVV10", "program": "dft", "in_general": "The crystal is relaxed with density functional theory in a plane-wave PAW code, using r²SCAN+rVV10, with spin. That is r²SCAN, a meta-GGA functional, with the nonlocal rVV10 term for dispersion forces. DFT starts from a learned potential's guess (PET-MAD or PET-OMat) where that lies near the starting structure, and from the starting structure too where the guess goes far. A few collinear magnetic orders are tried wherever a moment survives, and the relaxation keeps the starting symmetry unless such an order lowers it. All this is at 0 K, for perfectly ordered crystals, without zero-point energy, spin–orbit coupling or a Hubbard U."}, "structure": {"cell": {"a": 4.608, "b": 5.51, "c": 6.705, "beta": 106.99}, "sites": [["K", "2e", 0.1524, 0.25, 0.2877], ["Cl", "2e", 0.4439, 0.25, 0.8288], ["O", "2e", 0.7816, 0.25, 0.8787], ["O", "4f", 0.3337, 0.0328, 0.6958]], "relaxed_in": "r²SCAN+rVV10", "starting_structure": "a measured one from the Crystallography Open Database", "before_relaxation": {"space_group": "P2_1/m", "cell": {"a": 4.63, "b": 5.568, "c": 6.968, "beta": 108.37}, "sites": [["K", "2e", 0.1469, 0.25, 0.2914], ["Cl", "2e", 0.4465, 0.25, 0.8255], ["O", "2e", 0.7844, 0.25, 0.8835], ["O", "4f", 0.3399, 0.0361, 0.6943]]}}, "values": {"volume_Å3_per_atom": 16.28, "density_g_per_cm3": 2.5, "formation_energy_eV_per_atom": -0.869, "cohesive_energy_eV_per_atom": 3.03, "band_gap_eV": 5.87, "least_direct_gap_eV": 5.88, "magnetic_order": "none"}, "measured": ["Measured at an unlisted temperature: a = 4.630 Å, b = 5.568 Å, c = 6.968 Å and β = 108.37° (Acta Crystallographica B 37, 913, 1981; COD 2106873). The relaxed volume is 4.5% smaller. In the measured cell, the relaxed fractional coordinates put every atom within 0.05 Å of its measured place."], "notes_on_the_results": {"notes": ["Relaxed KClO₃: space group P2_1/m, 10 atoms in the primitive cell, 16.28 Å³ per atom, 2.50 g/cm³", "Neighbours: K has 9 O at 2.76 to 3.02 Å. Cl has 3 O at 1.49 Å. O1 has 1 Cl at 1.49 Å and 3 K (1 at 2.78 and 2 at 3.02 Å). O2 has 1 Cl at 1.49 Å and 3 K (1 at 2.76, 1 at 2.81 and 1 at 2.88 Å).", "Formation energy: −0.869 eV per atom, from bcc K (space group Im-3m), Cl₂ molecules and O₂ molecules.", "Cohesive energy: 3.03 eV per atom, from free atoms. The elements' own are K 0.92, Cl 1.31, O 2.85. The calculated values leave out spin–orbit coupling, which lowers the cohesive energy of this crystal by 0.01 eV per atom, to 3.02. That estimate has only the changes in the elements' own cohesive energies.", "Magnetism: no moments survive from a start with parallel spins.", "Band gap (r²SCAN+rVV10): 5.87 eV, indirect, from a point near k = (0.49, 0.15, −0.5) to a point near k = (0.49, 0.32, −0.47). At their nearest, the two edges' k-points lie 0.20 Å⁻¹ apart. The least direct gap is 5.88 eV, at a point near k = (0.5, 0.28, −0.49). Here k is in the reciprocal axes of the conventional cell."]}, "run_times": {"this_calculation": ["r²SCAN+rVV10 single point, 2 runs (10 atoms): 7 s (48 k-points, spin-polarised) and 8 s (240 k-points) on 4 vCPUs (AMD EPYC).", "r²SCAN+rVV10 relaxation (10 atoms, 48 k-points, 9 steps): 12 s on 4 vCPUs (AMD EPYC).", "r²SCAN+rVV10 single point with band energies (10 atoms, 60 k-points, bands at 129 k-points): 5 s on 16 vCPUs (AMD EPYC).", "r²SCAN+rVV10 single point with band energies, 2 runs (10 atoms, 60 k-points): 5 s (bands at 30 k-points) and 6 s (bands at 37 k-points) on 4 vCPUs (AMD EPYC).", "Together these used 3.9 vCPU-minutes."]}}